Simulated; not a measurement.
{"formula": "Li6B4O9", "space_group": "P2_1/c", "property": "relaxed structure and formation energy", "method": {"name": "r²SCAN", "program": "dft", "known_error": "On oxides and halides in our tests, it missed measured formation enthalpies by 0.07 eV per atom and volumes by 1% on average. Its competing phases and elements may have used any of our builds. Put on one zero, their energies agreed within 0.13 meV per atom in nine of ten, but about one magnetic run in fifty ended in another state."}, "notes": ["A learned potential took the relaxation's first steps, and DFT finished it. No distortion of lower symmetry was looked for, except any that an order of spins or orbitals brings, so the crystal may be unstable against one.", "The hull is built from a list of measured and predicted phases of these elements, in the same method. Most of those were relaxed by a learned potential and then loosely by DFT, which in a few left the potential's cell as it was.", "A label such as Li1 counts that element's sites, in the structure's order.", "The formation energy is relative to bcc Li, α-rhombohedral B and O₂ molecules.", "The gap in r²SCAN is typically 20 to 30% too narrow, by our tests."], "values": {"formation_energy_eV_per_atom": -2.502, "energy_above_hull_meV_per_atom": 8, "cohesive_energy_eV_per_atom": 5.65, "band_gap_eV": 5.66, "gap_is_direct": false, "least_direct_gap_eV": 5.69, "density_g_per_cm3": 2.16, "volume_Å3_per_atom": 9.25, "magnetic_order": "none", "dimensions_of_bonding": 3, "is_polar": false, "nearest_neighbours_Å": {"B–O": 1.33, "Li–O": 1.88}, "neighbours": {"Li1 and Li4": "4 O at 1.88 to 1.96 Å [LiO₄, with angles of 101 to 118°]", "Li2": "5 O (4 at 1.92 to 1.98 and 1 at 2.55 Å)", "Li3": "5 O (4 at 1.94 to 1.98 and 1 at 2.39 Å)", "Li5": "5 O at 2.01 to 2.21 Å [distorted LiO₅ trigonal bipyramid]", "Li6": "5 O (3 at 1.94 to 1.97 and 2 at 2.25 to 2.26 Å) [distorted LiO₅ trigonal bipyramid]", "B1, B2, B3 and B4": "3 O at 1.33 to 1.44 Å", "O1, O3 and O5": "1 B at 1.33 to 1.35 Å and 4 Li (3 at 1.88 to 1.97 and 1 at 2.21 to 2.39 Å)", "O2, O7 and O9": "1 B at 1.34 to 1.37 Å and 4 Li at 1.92 to 2.25 Å", "O4": "2 B at 1.40 and 1.44 Å (132° apart) and 2 Li at 1.98 and 2.55 Å", "O6 and O8": "2 B at 1.38 to 1.44 Å (130 to 135° apart) and 1 Li at 1.95 to 1.98 Å"}, "shortest_distances_of_other_pairs_Å": {"Li–B": 2.32, "Li–Li": 2.53}, "lowest_mixture_of_other_formulas": [{"formula": "LiBO2", "space_group": "I-42d", "share_of_atoms": 0.632, "formation_energy_eV_per_atom": -2.562, "structure_is_from": "the Materials Project"}, {"formula": "Li3BO3", "space_group": "P2_1/c", "share_of_atoms": 0.368, "formation_energy_eV_per_atom": -2.42, "structure_is_from": "the Materials Project"}], "energy_above_that_mixture_meV_per_atom": 8}, "measured": ["Measured at an unlisted temperature: a = 3.319 Å, b = 23.361 Å, c = 9.596 Å and β = 107.56° (Rousse et al., Inorganic Chemistry, 2014; COD 4338443). The relaxed volume is 0.8% smaller. In the measured cell, the relaxed fractional coordinates put every atom within 0.05 Å of its measured place.", "Measured: volume 9.33 Å³/atom (293 K, diffraction)."], "structure": {"cell": {"a": 3.301, "b": 23.332, "c": 9.555, "beta": 107.09}, "sites": [["Li", "4e", 0.1284, 0.2065, 0.3026], ["Li", "4e", 0.129, 0.5575, 0.4592], ["Li", "4e", 0.248, 0.0417, 0.4895], ["Li", "4e", 0.305, 0.7038, 0.6487], ["Li", "4e", 0.3526, 0.143, 0.0226], ["Li", "4e", 0.3644, 0.6199, 0.1815], ["B", "4e", 0.3756, 0.1479, 0.5645], ["B", "4e", 0.369, 0.586, 0.7028], ["B", "4e", 0.4218, 0.2429, 0.083], ["B", "4e", 0.496, 0.0234, 0.2376], ["O", "4e", 0.2166, 0.1405, 0.4208], ["O", "4e", 0.244, 0.6242, 0.5942], ["O", "4e", 0.2673, 0.2316, 0.9387], ["O", "4e", 0.3151, 0.5281, 0.6627], ["O", "4e", 0.3378, 0.5263, 0.1171], ["O", "4e", 0.446, 0.0979, 0.6505], ["O", "4e", 0.4632, 0.0692, 0.1456], ["O", "4e", 0.4826, 0.1995, 0.6383], ["O", "4e", 0.4684, 0.7015, 0.3125]], "relaxed_in": "r²SCAN", "before_relaxation": {"source": "a measured one from the Crystallography Open Database", "space_group": "P2_1/c", "cell": {"a": 3.319, "b": 23.361, "c": 9.596, "beta": 107.56}, "sites": [["Li", "4e", 0.1199, 0.2059, 0.3035], ["Li", "4e", 0.1393, 0.5574, 0.4588], ["Li", "4e", 0.2501, 0.042, 0.4906], ["Li", "4e", 0.3173, 0.704, 0.6498], ["Li", "4e", 0.343, 0.1434, 0.0217], ["Li", "4e", 0.3711, 0.6187, 0.1802], ["B", "4e", 0.3683, 0.148, 0.5639], ["B", "4e", 0.3771, 0.5864, 0.7029], ["B", "4e", 0.4095, 0.2432, 0.0827], ["B", "4e", 0.4961, 0.023, 0.2378], ["O", "4e", 0.212, 0.1403, 0.4218], ["O", "4e", 0.2574, 0.6243, 0.5955], ["O", "4e", 0.2587, 0.2321, 0.9397], ["O", "4e", 0.3255, 0.5287, 0.6631], ["O", "4e", 0.3412, 0.526, 0.1176], ["O", "4e", 0.4471, 0.0981, 0.6504], ["O", "4e", 0.4561, 0.0686, 0.1462], ["O", "4e", 0.4704, 0.1993, 0.6382], ["O", "4e", 0.48, 0.7022, 0.3124]]}}, "notes_on_the_results": {"notes": ["Through its 4 to 5 O, each Li shares edges with 2 to 5 Li and 0 to 2 B, and corners with 4 to 8 Li (Li–O–Li 87 to 160°) and 3 to 5 B. Through its 3 O, each B shares edges with 1 to 2 Li, and corners with 4 to 7 Li and 1 to 2 B (B–O–B 130 to 135°).", "Learned potentials relaxed some other structures of this formula and put them higher, and DFT didn't calculate them. The nearest is in space group P-1, and is estimated to lie about 70 meV per atom higher.", "The relaxed crystal is itself among the listed phases, one from the Materials Project, and the Materials Project or the COD lists a sample in its space group.", "No moments survive from a start with parallel spins.", "The band gap is indirect, from the zone-boundary point k = (0, 0, 0.5) to Γ. The least direct gap lies at Γ. Here k is in the reciprocal axes of the conventional cell."]}, "run_times": {"relaxation_and_ground_state": ["The learned potential PET-MAD, first guess at the structure, which DFT may not use (76 atoms): 31 s on 4 vCPUs (AMD EPYC).", "r²SCAN single point, 2 runs (76 atoms): 18 s (16 k-points, spin-polarised) and 20 s (54 k-points) on 16 vCPUs (AMD EPYC).", "r²SCAN relaxation (76 atoms, 16 k-points, 6 steps): 20 s on 16 vCPUs (AMD EPYC).", "r²SCAN single point with band energies, 2 runs (76 atoms, 21 k-points): 23 s (bands at 22 k-points) and 33 s (bands at 65 k-points) on 16 vCPUs (AMD EPYC).", "Together these used 32 vCPU-minutes."]}}